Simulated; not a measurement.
{"material": "amorphous Ni₈₂P₁₈", "nominal_atomic_percent": {"Ni": 82.0, "P": 18.0}, "how_its_cells_were_made": "The learned potential PET-MAD-S 1.6 cooled 6 melts of about 100 atoms (starting temperature 1400 to 1800 K) at 16 to 19 K/ps, with its pressure corrected to DFT's, to 45% of their starting temperature, and then to 300 K in a few ps. VASP, in r²SCAN at one k-point, with collinear spin from a ferromagnetic start, then relaxed each glass's atoms and volume at 0 K. So fast a quench leaves more disorder than a real glass has, and the composition may really crystallise or unmix.", "cell": "Number 5 of 6. One cell's values scatter about the glass's.", "atoms_in_the_cell": {"Ni": 82, "P": 18}, "structure": {"method": "A learned potential's quench, relaxed in r²SCAN by VASP.", "cubic_cell_side_angstrom": 10.253, "positions_angstrom": {"Ni": [[3.58, 7.04, 9.45], [5.02, 7.7, 3.86], [8.04, 9.94, 2.19], [7.11, 9.38, 9.97], [8.17, 7.4, 1.05], [9.01, 6.74, 5.55], [3.72, 4.74, 0.12], [6.44, 6.11, 5.28], [0.93, 10.07, 10.0], [4.65, 5.9, 7.55], [6.02, 2.15, 7.96], [8.35, 1.5, 6.71], [3.21, 6.52, 5.03], [0.25, 8.1, 1.65], [4.6, 5.23, 3.3], [3.19, 0.6, 0.56], [3.86, 3.52, 7.91], [0.82, 7.64, 9.23], [9.1, 9.91, 8.41], [1.06, 6.03, 6.19], [4.58, 2.35, 9.84], [5.06, 3.25, 1.78], [4.18, 6.91, 1.61], [4.51, 0.8, 4.31], [7.92, 4.3, 6.08], [2.49, 8.53, 0.76], [5.12, 0.3, 9.11], [8.48, 2.6, 4.44], [9.12, 9.29, 6.13], [6.15, 6.87, 9.91], [10.01, 3.41, 2.77], [9.63, 5.41, 7.85], [6.57, 4.04, 3.97], [8.27, 5.38, 9.97], [4.48, 0.63, 6.87], [1.9, 0.25, 4.18], [8.52, 7.57, 8.76], [5.98, 4.31, 9.49], [1.03, 1.77, 1.2], [2.04, 5.53, 8.53], [3.49, 9.01, 5.3], [9.75, 5.54, 1.65], [2.75, 7.58, 7.26], [1.17, 8.36, 5.49], [0.64, 6.23, 3.79], [9.08, 0.88, 0.34], [6.17, 8.39, 1.84], [4.66, 4.29, 5.6], [10.24, 1.83, 8.57], [7.9, 0.33, 4.62], [2.95, 2.25, 5.61], [7.22, 7.89, 6.7], [2.19, 8.1, 3.26], [2.38, 4.3, 4.35], [2.94, 2.14, 2.93], [7.5, 8.2, 4.17], [7.55, 4.15, 1.75], [8.62, 5.11, 3.83], [6.82, 10.11, 7.49], [3.91, 9.56, 2.54], [1.6, 3.4, 9.63], [1.81, 6.29, 0.75], [5.88, 9.49, 5.49], [1.74, 4.2, 1.86], [7.14, 5.87, 7.85], [3.07, 9.35, 8.81], [0.06, 4.1, 5.16], [9.86, 8.95, 3.84], [6.99, 2.25, 0.33], [4.7, 8.79, 0.18], [10.02, 0.95, 3.17], [6.21, 2.14, 5.58], [0.99, 9.56, 7.62], [0.44, 1.31, 5.97], [1.45, 3.42, 7.22], [6.78, 6.25, 2.78], [2.48, 1.38, 8.38], [5.57, 0.53, 1.25], [5.25, 8.33, 8.1], [6.56, 1.75, 3.08], [9.49, 3.33, 0.33], [8.09, 3.42, 8.51]], "P": [[4.97, 7.56, 6.09], [7.76, 1.25, 8.88], [1.51, 9.99, 2.08], [9.3, 8.93, 0.08], [2.41, 0.26, 6.42], [8.99, 7.11, 3.07], [6.1, 9.86, 3.36], [8.44, 2.06, 2.07], [2.84, 4.92, 6.55], [4.69, 2.92, 3.96], [1.12, 2.43, 4.18], [2.6, 5.99, 2.85], [9.61, 3.23, 6.98], [5.68, 5.33, 1.15], [3.01, 2.77, 0.87], [6.07, 4.13, 7.22], [10.15, 7.63, 7.21], [0.27, 5.2, 9.88]]}}, "density": {"method": "The volume that VASP's r²SCAN gave after the learned potential's quench.", "known_error": "Against 31 measured amorphous metals it was 3% high on average, and its root-mean-square error in a change was 9%.", "g_per_cm3": 8.27}}